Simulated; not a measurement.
{"formula": "Zn2TiO4", "space_group": "P4_322", "property": "point defect", "of": {"defect": "Pr on Zn's site", "site": ["Zn", "4c", 0.2534, 0.2534, 0.625]}, "method": {"name": "HSE06 supercell at one k-point, with the atoms held where r²SCAN left them after a search in PBEsol, and corrected for its size, with the 4f electrons of Pr held in the core, as many as Pr³⁺ has", "program": "VASP 6.6.1, with our DFT code for the band gap and the permittivities, and pydefect 0.10.1 for the correction", "known_error": "This sort of defect wasn't checked systematically, but donors' levels deeper than 0.1 eV were 0.3 eV from measured ones on average, and anion vacancies' 0.5 eV; any level at which the 4f shell of Pr gains or loses an electron is missing, and so is any charge that needs one."}, "notes": ["Charges from +1 to −1 were calculated, in a supercell of 112 atoms whose images lie 11.9 Å apart. There, at one mean-value k-point, away from Γ, VASP relaxed eleven defect structures with PBEsol, and then, with r²SCAN, the best at each charge that the defect held. A relaxation stops, often at its first step in the second functional, once it is predicted to gain under 4 meV more in the first or 8 meV in the second, and that gain is counted. One that runs out of steps may have up to 50 meV left. The size correction (after Kumagai and Oba) uses a static permittivity of 20 to 27 by axis. Of two sites it is on the one that is lowest at a charge of +1, by 0.52 eV in PBEsol. Its other charges were started only there, and on another site its levels may differ.", "Only the nearest neighbours are listed, so longer bonds may be left out.", "In such a compound of Ti, HSE06's gap may be too wide as well as too narrow, and the levels' depths err with it.", "The remaining notes are on the crystal's structure and ground state.", "The gap in r²SCAN is typically 20 to 30% too narrow, by our tests."], "caution": "Some of these results are doubtful; see the notes after them.", "structure": {"cell": {"a": 5.999, "c": 8.38}, "sites": [["Zn", "4a", 0, 0.2432, 0], ["Zn", "4c", 0.2534, 0.2534, 0.625], ["Ti", "4b", 0.5, 0.2376, 0], ["O", "8d", 0.0244, 0.2646, 0.2503], ["O", "8d", 0.265, 0.4844, 0.0168]], "relaxed_in": "r²SCAN", "starting_structure": "a measured one from the Crystallography Open Database"}, "values": {"host_band_gap_eV": 4.16, "stable_charges": [1, 0], "further_charges_may_be_stable": true, "transition_levels": [{"charges": "+1/0", "above_valence_band_eV": 3.73, "below_conduction_band_eV": 0.43}]}, "ground_state": {"method": "r²SCAN", "program": "our DFT code", "energy_above_hull_meV_per_atom": 13, "magnetic_order": "none"}, "notes_on_the_results": {"notes": ["VASP then ran HSE06 on two of the defect's structures and on the perfect cell, with the atoms held. Those are the states that were stable in r²SCAN or might become so, and the hybrid hasn't tested any other charge. The valence-band top is the perfect cell's highest level, moved by r²SCAN's step from its k-point to the true top, and the gap of 4.2 eV is HSE06's by our DFT code.", "As the Fermi level rises through the gap, the defect's charge goes from +1 to 0. (+1/0) lies 3.73 eV above the valence-band top and 0.43 eV below the conduction-band bottom. No negative state was found to be stable in the gap (but no starting structure put a second electron into the first one's distortion).", "Counting from the valence-band top, the study from r²SCAN's energies, in the same gap, has (+1/0) at 3.67 eV. That study's energy at a charge of 0 isn't plain r²SCAN's, whose self-interaction tends to spread a carrier. The trapped electron's energy is taken from its orbital, as calculated in the same structure without that carrier.", "At a charge of +1, it has 4 O at 2.21 Å, where Zn had 4 O at 1.97 Å. At a charge of 0, with one unpaired electron and 70% of the atoms' spin on one Ti, it has 4 O at 2.20 Å, where Zn had 4 O at 1.97 Å.", "At a charge of +1, HSE06 leaves a force of 0.9 eV/Å, net of any in the perfect cell, on an atom, so that state might gain up to some tenths of an eV by relaxing. With self-interaction taken out, the study in r²SCAN traps an electron 0.49 eV from the conduction-band bottom, at a charge of 0. Methods can differ by half an eV or more on such a carrier, even on one structure.", "The 4f electrons of Pr are held in the core, so any band edge, level or trapping that they would bring is left out. At a charge of −1 the extra electrons spread widely from each of the search's usual starting structures that settled in PBEsol, whose conduction band lies too low. So four distorted starting structures were relaxed again at a k-point where that band lies 0.16 eV higher. None gave a settled structure with those electrons localised in the gap. A DX centre isn't ruled out."]}, "run_times": {"this_property": ["Our DFT code, r²SCAN single point (28 atoms, 36 k-points): 11 s on 4 vCPUs (AMD EPYC 9R45).", "Our DFT code, HSE06 single point with band energies (28 atoms, 32 k-points, bands at 3 k-points): 2.1 min on 16 vCPUs (AMD EPYC).", "Our DFT code, r²SCAN single point with band energies (28 atoms, 64 k-points, bands at 4 k-points): 30 s on 4 vCPUs (AMD EPYC).", "Our DFT code, r²SCAN DFPT Γ-point phonons, permittivity and Born charges with their ground state (28 atoms, 64 k-points, further k-points of its own for the field's response): 11 min on 4 vCPUs (Intel Xeon Platinum 8259CL).", "pydefect, finite-size charge corrections, 18 runs: 1 to 4 s each on 4 vCPUs, summing to 48 s.", "Its runs, timed or not, include those on the perfect crystal, and the semilocal search for the defect's structures."]}}